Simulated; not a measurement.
{"formula": "BaZrZn4", "space_group": "P6/mmm", "property": "electric field gradients and quadrupole couplings", "method": {"name": "r²SCAN", "program": "dft", "known_error": "In our tests on 74 crystals, 83 quadrupole couplings of various elements lay typically 10% from the measured ones, and within 25% four times in five, though small ones can be far off."}, "notes": ["The gradients are for atoms at rest. Vzz is the tensor's principal value of largest size. A coupling is the size of eQVzz/h, for the isotope's tabulated quadrupole moment Q (Stone, IAEA, INDC(NDS)-0833, 2021)."], "caution": "Some of these results are doubtful; see the notes after them.", "values": {"sites": {"Ba": {"Vzz_1e21_V_per_m2": -19.9, "asymmetry": 0.0, "isotope": "137Ba", "quadrupole_coupling_size_MHz": 114, "highest_NQR_line_MHz": 56.8}, "Zr": {"Vzz_1e21_V_per_m2": 0.95, "asymmetry": 0.0, "isotope": "91Zr", "quadrupole_coupling_size_MHz": 4.02, "highest_NQR_line_MHz": 1.21}, "Zn": {"Vzz_1e21_V_per_m2": 6.06, "asymmetry": 0.0, "Vzz_axis": "along c (towards a neighbouring Zn)", "isotope": "67Zn", "quadrupole_coupling_size_MHz": 17.9, "highest_NQR_line_MHz": 5.36}}}, "structure": {"cell": {"a": 4.402, "c": 7.937}, "sites": [["Ba", "1a", 0, 0, 0], ["Zr", "1b", 0, 0, 0.5], ["Zn", "4h", "1/3", "2/3", 0.325]], "relaxed_in": "r²SCAN", "starting_structure": "a guess, made by putting other elements into a known structure and scaling its cell"}, "ground_state": {"method": "r²SCAN", "program": "dft", "energy_above_hull_meV_per_atom": 0, "magnetic_order": "none"}, "notes_on_the_results": {"notes": ["At Ba and Zr, a coarser mesh of k-points may change the gradient by up to a quarter, or by 0.04 × 10²¹ V/m² where it is small."]}, "run_times": {"this_property": ["r²SCAN single point with electric field gradients (6 atoms, 3,971 k-points): 7 s on 16 vCPUs (AMD EPYC).", "r²SCAN single point with electric field gradients (6 atoms, 1,800 k-points): 11 s on 4 vCPUs (AMD EPYC).", "Together these used 2.6 vCPU-minutes."]}}